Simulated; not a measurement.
{"formula": "MgGa2Al", "space_group": "P4/mmm", "property": "electric field gradients and quadrupole couplings", "method": {"name": "r²SCAN", "program": "dft", "known_error": "In our tests on 74 crystals, 83 quadrupole couplings of various elements lay typically 10% from the measured ones, and within 25% four times in five, though small ones can be far off."}, "notes": ["The gradients are for atoms at rest. Vzz is the tensor's principal value of largest size. A coupling is the size of eQVzz/h, for the isotope's tabulated quadrupole moment Q (Stone, IAEA, INDC(NDS)-0833, 2021)."], "caution": "Some of these results are doubtful; see the notes after them.", "values": {"sites": {"Mg": {"Vzz_1e21_V_per_m2": 0.12, "asymmetry": 0.0, "isotope": "25Mg", "quadrupole_coupling_size_MHz": 0.558, "highest_NQR_line_MHz": 0.168}, "Ga": {"Vzz_1e21_V_per_m2": -2.87, "asymmetry": 0.46, "isotope": "69Ga", "quadrupole_coupling_size_MHz": 11.9, "highest_NQR_line_MHz": 6.15}, "Al": {"Vzz_1e21_V_per_m2": 0.42, "asymmetry": 0.0, "Vzz_axis": "along c", "isotope": "27Al", "quadrupole_coupling_size_MHz": 1.49, "highest_NQR_line_MHz": 0.448}}}, "structure": {"cell": {"a": 4.187, "c": 3.98}, "sites": [["Mg", "1a", 0, 0, 0], ["Ga", "2e", 0, 0.5, 0.5], ["Al", "1c", 0.5, 0.5, 0]], "relaxed_in": "r²SCAN", "starting_structure": "a calculated one from the Alexandria database"}, "ground_state": {"method": "r²SCAN", "program": "dft", "energy_above_hull_meV_per_atom": 87, "magnetic_order": "none"}, "notes_on_the_results": {"notes": ["By Löwdin's projections, Al's p orbital along the axis of Vzz holds 0.62 electrons, and the two across it 0.76 each on average. These counts move charge from anions to cations, so they compare only between sites with like neighbours, and to about 0.03 electron. In our tests an imbalance of under 0.2 electron followed the gradient poorly.", "At Mg and Ga, a coarser mesh of k-points may change the gradient by up to a quarter, or by 0.04 × 10²¹ V/m² where it is small.", "The remaining notes are on the crystal's structure and ground state.", "Another structure of this formula, one from Alexandria in space group Pnma, lies 37 meV per atom below the crystal."]}, "run_times": {"this_property": ["r²SCAN single point with electric field gradients (4 atoms, 14,400 k-points): 9 s on 16 vCPUs (AMD EPYC).", "r²SCAN single point with electric field gradients (4 atoms, 5,488 k-points): 32 s on 4 vCPUs (Intel Xeon).", "r²SCAN single point (4 atoms, 3,042 k-points): 28 s on 4 vCPUs (Intel Xeon).", "Together these used 6.4 vCPU-minutes."]}}